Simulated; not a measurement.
{"material": "amorphous Y₀.₉Al₀.₁O₁.₅ on Ge", "family": "amorphous insulators on silicon, germanium and other cubic channels", "design": {"channel": "Ge", "host": "Y", "guest": "Al", "share": 0.1, "nitrogen": 0}, "what": "one periodic stack of amorphous Y₀.₉Al₀.₁O₁.₅ and Ge(001), with two interfaces", "formula": "Al5Y45Ge88O91", "method": "A stack is periodic, with two abrupt interfaces on Ge(001), and has no native oxide, interlayer, hydrogen or fixed charge. The insulator has just enough extra anions to take the electrons of the faces' cut bonds. The insulator was melted and quenched between the faces by the learned potential PET-MAD, with every mass set to 25 u, under restraints that keep the channel whole, its back bonds free of anions, the anions apart and the film unpolarised. Then r²SCAN relaxed it for up to about eight steps at one k-point, with the channel's inner planes held, and lined up the two sides by the potentials at their atoms. The insulator's edges are medians over 6 cells of the glass alone, which PET-MAD quenched and r²SCAN relaxed. They are from PBE0 with 1/ε∞ of exact exchange, in one snapshot of PET-MAD's zero-point and 300 K vibrations. The channel's edges are HSE06's at r²SCAN's lattice, with the valence edge raised as spin–orbit coupling raises r²SCAN's. The code is our DFT code, but for the channel's lattice and spin–orbit shift and the glass's ε∞, which are VASP's.", "check_against_measurements": {"summary": "This method failed its check, against internal photoemission from one group on 12 channels and photoemission from seven groups on silicon. Between channels, a change in the insulator's conduction edge over the channel's valence edge was 0.68 eV off (root mean square), where 0.5 was allowed and predicting no change gives 0.70. A change of insulator was 0.69 eV off for electrons, against 0.64, and 0.87 for holes, against 0.92. Without silica, both were about twice as far off as predicting no change. Against internal photoemission, the conduction edges of insulators other than silica lay 0.5 eV too low on silicon, on average, and 0.5 eV too high on germanium. Barriers for holes were 0.7 eV too high on average, and Al₂O₃'s and HfO₂'s on silicon 0.9 to 2.3 eV too high. Nine of the alloy channels weren't compared, SiGe among them. The channel's gap, which the barrier for electrons subtracts, is unchecked, as are the density, the permittivity and the bonds.", "properties": {}}, "caveats": ["The potential feels no long-range field, and it sets where the ions near the interface end up, and so the interface's dipole. Melting eight pairs again in r²SCAN moved their mean barriers by up to 0.7 eV, and the standard errors leave that out.", "A stack has a gap if r²SCAN gives it over 0.3 eV at its one k-point. The others are averaged in, and the mean is unsound if they are the majority.", "By our own rule, a cell is partly crystallised if its cations' strongest Bragg peak is over half a perfect crystal's. Glassy ones have 0.15 to 0.4 of it, and some lie between.", "The hybrid's gaps of these glasses can miss those of real films by about 2 eV either way. Silica's is 9.9 eV against a measured 8.9 (Afanas'ev and Stesmans, 2000)."], "this_stack": {"electron_barrier_ev": 2.577, "hole_barrier_ev": 2.65, "r2scan_gap_at_one_k_point_ev": 0.866}, "mean_of_all_stacks": {"electron_barrier_ev": 2.796, "hole_barrier_ev": 2.43, "percent_with_a_gap": 90.0}, "partly_crystallised": false, "strongest_bragg_peak_of_the_cations": 0.247, "mean_atom_of_the_channel_faces": {"bonds_to_insulator_anions": 2.125, "bonds_to_insulator_cations": 0.0, "bonds_along_the_face": 0.0, "share_with_under_four_bonds": 0.0}, "largest_force_left_ev_angstrom": 0.036, "quench_ps": 13.8, "structure_from_learned_potential": {"lattice_angstrom": [[11.361, 0.0, 0.0], [0.0, 11.361, 0.0], [0.0, 0.0, 32.891]], "sites_fractional": [["Ge", 0.9946, 0.9756, 0.4384], ["Ge", 0.2483, 0.2796, 0.4335], ["Ge", 0.9833, 0.483, 0.43], ["Ge", 0.255, 0.7697, 0.4369], ["Ge", 0.481, 0.9744, 0.4346], ["Ge", 0.7687, 0.2735, 0.4209], ["Ge", 0.4856, 0.4678, 0.4331], ["Ge", 0.7644, 0.7805, 0.4419], ["Ge", 0.1236, 0.3833, 0.3849], ["Ge", 0.3705, 0.1282, 0.3944], ["Ge", 0.1201, 0.869, 0.3892], ["Ge", 0.376, 0.6255, 0.3954], ["Ge", 0.6195, 0.3787, 0.3824], ["Ge", 0.8872, 0.118, 0.3905], ["Ge", 0.6255, 0.8704, 0.391], ["Ge", 0.8681, 0.6351, 0.3943], ["Ge", 0.0018, 0.2476, 0.3453], ["Ge", 0.248, 0.0015, 0.3483], ["Ge", 0.996, 0.7457, 0.3467], ["Ge", 0.2551, 0.5083, 0.3464], ["Ge", 0.4948, 0.243, 0.3456], ["Ge", 0.7506, 0.9996, 0.3475], ["Ge", 0.4995, 0.7459, 0.3479], ["Ge", 0.7515, 0.5093, 0.3459], ["Ge", 0.125, 0.125, 0.3022], ["Ge", 0.375, 0.375, 0.3022], ["Ge", 0.125, 0.625, 0.3022], ["Ge", 0.375, 0.875, 0.3022], ["Ge", 0.625, 0.125, 0.3022], ["Ge", 0.875, 0.375, 0.3022], ["Ge", 0.625, 0.625, 0.3022], ["Ge", 0.875, 0.875, 0.3022], ["Ge", 0.0, 0.0, 0.2591], ["Ge", 0.25, 0.25, 0.2591], ["Ge", 0.0, 0.5, 0.2591], ["Ge", 0.25, 0.75, 0.2591], ["Ge", 0.5, 0.0, 0.2591], ["Ge", 0.75, 0.25, 0.2591], ["Ge", 0.5, 0.5, 0.2591], ["Ge", 0.75, 0.75, 0.2591], ["Ge", 0.125, 0.375, 0.2159], ["Ge", 0.375, 0.125, 0.2159], ["Ge", 0.125, 0.875, 0.2159], ["Ge", 0.375, 0.625, 0.2159], ["Ge", 0.625, 0.375, 0.2159], ["Ge", 0.875, 0.125, 0.2159], ["Ge", 0.625, 0.875, 0.2159], ["Ge", 0.875, 0.625, 0.2159], ["Ge", 0.0, 0.25, 0.1727], ["Ge", 0.25, 0.0, 0.1727], ["Ge", 0.0, 0.75, 0.1727], ["Ge", 0.25, 0.5, 0.1727], ["Ge", 0.5, 0.25, 0.1727], ["Ge", 0.75, 0.0, 0.1727], ["Ge", 0.5, 0.75, 0.1727], ["Ge", 0.75, 0.5, 0.1727], ["Ge", 0.125, 0.125, 0.1295], ["Ge", 0.375, 0.375, 0.1295], ["Ge", 0.125, 0.625, 0.1295], ["Ge", 0.375, 0.875, 0.1295], ["Ge", 0.625, 0.125, 0.1295], ["Ge", 0.875, 0.375, 0.1295], ["Ge", 0.625, 0.625, 0.1295], ["Ge", 0.875, 0.875, 0.1295], ["Ge", 0.0042, 0.9999, 0.0838], ["Ge", 0.2549, 0.2458, 0.0854], ["Ge", 0.9954, 0.5091, 0.0875], ["Ge", 0.2533, 0.7485, 0.0852], ["Ge", 0.5084, 0.9898, 0.0833], ["Ge", 0.7484, 0.252, 0.0861], ["Ge", 0.4976, 0.5019, 0.0821], ["Ge", 0.7479, 0.7513, 0.0825], ["Ge", 0.1265, 0.3853, 0.0493], ["Ge", 0.3843, 0.1169, 0.0417], ["Ge", 0.1364, 0.8725, 0.0398], ["Ge", 0.3661, 0.6267, 0.0373], ["Ge", 0.6301, 0.3752, 0.0401], ["Ge", 0.8698, 0.1252, 0.0428], ["Ge", 0.6266, 0.8645, 0.032], ["Ge", 0.8835, 0.6367, 0.0397], ["Ge", 0.9932, 0.2756, 0.008], ["Ge", 0.2916, 0.9702, 0.9945], ["Ge", 0.0042, 0.7697, 0.9914], ["Ge", 0.2022, 0.524, 0.9987], ["Ge", 0.5274, 0.2224, 0.9995], ["Ge", 0.7648, 0.9994, 0.9917], ["Ge", 0.4788, 0.7425, 0.9852], ["Ge", 0.7859, 0.48, 0.0004], ["O", 0.0898, 0.6143, 0.9755], ["Y", 0.7144, 0.9891, 0.6062], ["O", 0.6202, 0.9864, 0.7743], ["O", 0.3495, 0.895, 0.4519], ["Y", 0.2688, 0.2496, 0.9406], ["O", 0.5602, 0.5423, 0.6914], ["Y", 0.3212, 0.5741, 0.9056], ["Y", 0.3992, 0.994, 0.7608], ["Y", 0.9761, 0.3149, 0.5106], ["O", 0.581, 0.6389, 0.5479], ["O", 0.2718, 0.8301, 0.6481], ["O", 0.6802, 0.3462, 0.7264], ["O", 0.3163, 0.3422, 0.5975], ["O", 0.1689, 0.2659, 0.4792], ["Y", 0.798, 0.0884, 0.7888], ["Y", 0.2003, 0.1507, 0.6844], ["Al", 0.4686, 0.6567, 0.7115], ["O", 0.9562, 0.8053, 0.8452], ["O", 0.3005, 0.5391, 0.8345], ["Al", 0.2117, 0.1143, 0.59], ["O", 0.5621, 0.0846, 0.6269], ["O", 0.9124, 0.9706, 0.6068], ["O", 0.4715, 0.6445, 0.7644], ["O", 0.2709, 0.135, 0.751], ["Y", 0.1059, 0.6294, 0.5278], ["O", 0.1482, 0.7145, 0.812], ["Y", 0.8112, 0.6869, 0.8235], ["Y", 0.5922, 0.9456, 0.8397], ["Y", 0.2034, 0.734, 0.7074], ["O", 0.5007, 0.0463, 0.8882], ["O", 0.0804, 0.0105, 0.6759], ["Y", 0.9141, 0.1075, 0.6673], ["Y", 0.4764, 0.2194, 0.5921], ["O", 0.5802, 0.8459, 0.6047], ["Y", 0.0599, 0.1992, 0.846], ["Y", 0.7166, 0.0784, 0.5028], ["O", 0.9614, 0.0333, 0.8135], ["O", 0.7538, 0.5372, 0.953], ["O", 0.0886, 0.2143, 0.9706], ["O", 0.3794, 0.8531, 0.5494], ["O", 0.1118, 0.5739, 0.8862], ["O", 0.2715, 0.3394, 0.706], ["O", 0.7396, 0.9898, 0.6729], ["Y", 0.6913, 0.8643, 0.7197], ["O", 0.8279, 0.787, 0.7629], ["Y", 0.34, 0.7218, 0.8106], ["O", 0.9057, 0.3821, 0.9797], ["O", 0.4905, 0.6504, 0.942], ["O", 0.1939, 0.7505, 0.485], ["Y", 0.3125, 0.7227, 0.5938], ["Y", 0.2948, 0.3594, 0.5266], ["Y", 0.1101, 0.7612, 0.881], ["Al", 0.1618, 0.3623, 0.6027], ["O", 0.1683, 0.4742, 0.6383], ["O", 0.2516, 0.4442, 0.9548], ["Y", 0.964, 0.4931, 0.9179], ["O", 0.4139, 0.901, 0.8227], ["O", 0.0773, 0.9825, 0.4834], ["Al", 0.2871, 0.2896, 0.7573], ["O", 0.4475, 0.5829, 0.6119], ["Y", 0.3345, 0.9488, 0.8877], ["O", 0.3169, 0.5621, 0.5415], ["Y", 0.8707, 0.319, 0.7363], ["O", 0.1381, 0.9876, 0.5694], ["O", 0.6421, 0.1289, 0.981], ["O", 0.6841, 0.2324, 0.4633], ["O", 0.8295, 0.5609, 0.8772], ["O", 0.0303, 0.2535, 0.7002], ["O", 0.3099, 0.7559, 0.8824], ["Y", 0.3839, 0.4457, 0.6561], ["O", 0.3339, 0.6069, 0.6921], ["O", 0.116, 0.2171, 0.6149], ["O", 0.8943, 0.4722, 0.6942], ["O", 0.4618, 0.2473, 0.9515], ["O", 0.2628, 0.8545, 0.7559], ["Y", 0.4402, 0.946, 0.6493], ["O", 0.367, 0.3732, 0.4552], ["O", 0.1057, 0.5805, 0.7397], ["O", 0.7399, 0.9264, 0.5427], ["O", 0.3138, 0.0909, 0.6299], ["Y", 0.0844, 0.8933, 0.7976], ["O", 0.305, 0.1489, 0.5465], ["O", 0.7964, 0.0256, 0.9386], ["Y", 0.8655, 0.9545, 0.8752], ["O", 0.4894, 0.3903, 0.5483], ["Y", 0.633, 0.5136, 0.9007], ["O", 0.5373, 0.3219, 0.6475], ["Y", 0.0969, 0.4385, 0.6952], ["O", 0.8889, 0.3572, 0.4444], ["Y", 0.1029, 0.5262, 0.809], ["Y", 0.5664, 0.4648, 0.7634], ["Y", 0.0724, 0.8672, 0.6302], ["Y", 0.9483, 0.9386, 0.5395], ["O", 0.4521, 0.4474, 0.8891], ["Y", 0.3554, 0.361, 0.8402], ["Y", 0.8137, 0.3968, 0.8384], ["O", 0.9363, 0.7263, 0.5345], ["O", 0.5167, 0.7923, 0.6914], ["Y", 0.5677, 0.8251, 0.5327], ["O", 0.9087, 0.9106, 0.9959], ["O", 0.0312, 0.7515, 0.6816], ["O", 0.7021, 0.7297, 0.4864], ["O", 0.5794, 0.4882, 0.473], ["O", 0.8231, 0.4301, 0.5279], ["O", 0.8148, 0.1366, 0.7263], ["O", 0.7817, 0.2435, 0.6503], ["Y", 0.621, 0.6802, 0.6371], ["O", 0.6945, 0.3353, 0.8903], ["O", 0.0387, 0.8274, 0.9404], ["Y", 0.9059, 0.6551, 0.7195], ["O", 0.6572, 0.5103, 0.8191], ["O", 0.8593, 0.9057, 0.4583], ["O", 0.88, 0.2593, 0.7991], ["O", 0.2428, 0.2387, 0.8772], ["O", 0.7302, 0.0802, 0.8537], ["O", 0.1119, 0.3976, 0.5529], ["O", 0.1333, 0.7311, 0.5828], ["Y", 0.7834, 0.613, 0.5437], ["Y", 0.0281, 0.031, 0.9539], ["O", 0.9848, 0.36, 0.8706], ["O", 0.6296, 0.1829, 0.5478], ["Y", 0.6515, 0.356, 0.515], ["O", 0.7539, 0.7161, 0.6838], ["O", 0.4263, 0.3336, 0.7782], ["O", 0.9087, 0.5286, 0.7918], ["O", 0.4749, 0.045, 0.7038], ["O", 0.5499, 0.9786, 0.4827], ["O", 0.185, 0.3391, 0.7956], ["O", 0.7174, 0.8212, 0.8585], ["Y", 0.2585, 0.9645, 0.5166], ["Al", 0.4652, 0.5408, 0.5596], ["Y", 0.7198, 0.4241, 0.6585], ["O", 0.3832, 0.8647, 0.9673], ["Y", 0.6288, 0.1667, 0.6867], ["O", 0.2389, 0.0374, 0.9475], ["O", 0.0007, 0.0847, 0.8951], ["O", 0.8981, 0.1334, 0.5171], ["Y", 0.6419, 0.1602, 0.9116], ["O", 0.7385, 0.5555, 0.6083], ["O", 0.0416, 0.5028, 0.4786], ["O", 0.1753, 0.9444, 0.8511]]}, "structure_after_r2scan": {"lattice_angstrom": [[11.361, 0.0, 0.0], [0.0, 11.361, 0.0], [0.0, 0.0, 32.891]], "sites_fractional": [["Ge", 0.9923, 0.9735, 0.4377], ["Ge", 0.249, 0.2818, 0.4335], ["Ge", 0.983, 0.482, 0.4298], ["Ge", 0.2545, 0.7711, 0.4362], ["Ge", 0.479, 0.9741, 0.4339], ["Ge", 0.7676, 0.2739, 0.4212], ["Ge", 0.4864, 0.4687, 0.4337], ["Ge", 0.7615, 0.7814, 0.4414], ["Ge", 0.1235, 0.3837, 0.3849], ["Ge", 0.37, 0.1296, 0.3952], ["Ge", 0.1197, 0.869, 0.3888], ["Ge", 0.3766, 0.6259, 0.396], ["Ge", 0.619, 0.3792, 0.3829], ["Ge", 0.8856, 0.119, 0.3912], ["Ge", 0.6235, 0.8712, 0.3905], ["Ge", 0.8681, 0.6353, 0.395], ["Ge", 0.0014, 0.2476, 0.3452], ["Ge", 0.2487, 0.002, 0.3479], ["Ge", 0.9957, 0.7451, 0.3461], ["Ge", 0.2555, 0.5083, 0.3461], ["Ge", 0.4949, 0.2435, 0.3454], ["Ge", 0.7509, 0.9999, 0.3472], ["Ge", 0.4989, 0.7454, 0.3472], ["Ge", 0.7513, 0.5092, 0.3458], ["Ge", 0.125, 0.125, 0.3022], ["Ge", 0.375, 0.375, 0.3022], ["Ge", 0.125, 0.625, 0.3022], ["Ge", 0.375, 0.875, 0.3022], ["Ge", 0.625, 0.125, 0.3022], ["Ge", 0.875, 0.375, 0.3022], ["Ge", 0.625, 0.625, 0.3022], ["Ge", 0.875, 0.875, 0.3022], ["Ge", 0.0, 0.0, 0.2591], ["Ge", 0.25, 0.25, 0.2591], ["Ge", 0.0, 0.5, 0.2591], ["Ge", 0.25, 0.75, 0.2591], ["Ge", 0.5, 0.0, 0.2591], ["Ge", 0.75, 0.25, 0.2591], ["Ge", 0.5, 0.5, 0.2591], ["Ge", 0.75, 0.75, 0.2591], ["Ge", 0.125, 0.375, 0.2159], ["Ge", 0.375, 0.125, 0.2159], ["Ge", 0.125, 0.875, 0.2159], ["Ge", 0.375, 0.625, 0.2159], ["Ge", 0.625, 0.375, 0.2159], ["Ge", 0.875, 0.125, 0.2159], ["Ge", 0.625, 0.875, 0.2159], ["Ge", 0.875, 0.625, 0.2159], ["Ge", 0.0, 0.25, 0.1727], ["Ge", 0.25, 0.0, 0.1727], ["Ge", 0.0, 0.75, 0.1727], ["Ge", 0.25, 0.5, 0.1727], ["Ge", 0.5, 0.25, 0.1727], ["Ge", 0.75, 0.0, 0.1727], ["Ge", 0.5, 0.75, 0.1727], ["Ge", 0.75, 0.5, 0.1727], ["Ge", 0.125, 0.125, 0.1295], ["Ge", 0.375, 0.375, 0.1295], ["Ge", 0.125, 0.625, 0.1295], ["Ge", 0.375, 0.875, 0.1295], ["Ge", 0.625, 0.125, 0.1295], ["Ge", 0.875, 0.375, 0.1295], ["Ge", 0.625, 0.625, 0.1295], ["Ge", 0.875, 0.875, 0.1295], ["Ge", 0.0028, 0.0007, 0.0843], ["Ge", 0.254, 0.246, 0.0864], ["Ge", 0.9951, 0.509, 0.088], ["Ge", 0.2528, 0.7484, 0.0858], ["Ge", 0.5068, 0.9894, 0.0838], ["Ge", 0.7469, 0.2516, 0.0865], ["Ge", 0.4974, 0.5003, 0.0832], ["Ge", 0.7471, 0.7506, 0.0829], ["Ge", 0.124, 0.3815, 0.0502], ["Ge", 0.3802, 0.1164, 0.0426], ["Ge", 0.1331, 0.8727, 0.0412], ["Ge", 0.3632, 0.6214, 0.0388], ["Ge", 0.6259, 0.3724, 0.0404], ["Ge", 0.8672, 0.1238, 0.0433], ["Ge", 0.6229, 0.8632, 0.0328], ["Ge", 0.8815, 0.6341, 0.0401], ["Ge", 0.9898, 0.2735, 0.0092], ["Ge", 0.2851, 0.9702, 0.9962], ["Ge", 0.0035, 0.7676, 0.9937], ["Ge", 0.2002, 0.5189, 0.0003], ["Ge", 0.5234, 0.2184, 0.0003], ["Ge", 0.7606, 0.9962, 0.994], ["Ge", 0.4714, 0.7407, 0.988], ["Ge", 0.7807, 0.4787, 0.0017], ["O", 0.0891, 0.6121, 0.9788], ["Y", 0.7125, 0.9931, 0.6062], ["O", 0.6157, 0.981, 0.7756], ["O", 0.3471, 0.8969, 0.4517], ["Y", 0.2623, 0.2452, 0.9409], ["O", 0.5586, 0.5422, 0.6924], ["Y", 0.3157, 0.5731, 0.907], ["Y", 0.394, 0.9908, 0.7609], ["Y", 0.9752, 0.3152, 0.5105], ["O", 0.5781, 0.642, 0.5492], ["O", 0.2707, 0.8293, 0.6475], ["O", 0.6784, 0.3464, 0.7283], ["O", 0.3142, 0.3443, 0.5985], ["O", 0.1705, 0.2653, 0.4794], ["Y", 0.7902, 0.0845, 0.7899], ["Y", 0.1973, 0.1527, 0.6844], ["Al", 0.466, 0.655, 0.7124], ["O", 0.9491, 0.7964, 0.846], ["O", 0.2957, 0.5389, 0.8359], ["Al", 0.2111, 0.1168, 0.5903], ["O", 0.56, 0.0862, 0.628], ["O", 0.9101, 0.9713, 0.6067], ["O", 0.4699, 0.6455, 0.7656], ["O", 0.2722, 0.1362, 0.7509], ["Y", 0.1026, 0.6307, 0.5271], ["O", 0.143, 0.7116, 0.8139], ["Y", 0.8048, 0.6764, 0.8234], ["Y", 0.5854, 0.9379, 0.8404], ["Y", 0.2012, 0.7358, 0.7059], ["O", 0.4948, 0.0409, 0.8888], ["O", 0.0781, 0.0119, 0.676], ["Y", 0.9098, 0.108, 0.6693], ["Y", 0.4746, 0.2208, 0.5931], ["O", 0.5776, 0.8484, 0.6047], ["Y", 0.0503, 0.189, 0.8476], ["Y", 0.7149, 0.079, 0.5024], ["O", 0.9507, 0.0231, 0.8149], ["O", 0.7435, 0.5302, 0.9542], ["O", 0.081, 0.2111, 0.9709], ["O", 0.3777, 0.8578, 0.5485], ["O", 0.1096, 0.5709, 0.8899], ["O", 0.2698, 0.3398, 0.7061], ["O", 0.737, 0.991, 0.6736], ["Y", 0.6844, 0.863, 0.7194], ["O", 0.8195, 0.7762, 0.7625], ["Y", 0.334, 0.7206, 0.8113], ["O", 0.9019, 0.3821, 0.9822], ["O", 0.4823, 0.6512, 0.9445], ["O", 0.1927, 0.7484, 0.484], ["Y", 0.311, 0.7257, 0.592], ["Y", 0.2941, 0.36, 0.5269], ["Y", 0.1036, 0.7569, 0.8822], ["Al", 0.1597, 0.3639, 0.603], ["O", 0.1628, 0.4747, 0.639], ["O", 0.2468, 0.4394, 0.9562], ["Y", 0.9613, 0.4873, 0.9193], ["O", 0.4055, 0.9009, 0.8233], ["O", 0.074, 0.98, 0.4832], ["Al", 0.2872, 0.2904, 0.7571], ["O", 0.4434, 0.5848, 0.6125], ["Y", 0.3249, 0.9494, 0.8868], ["O", 0.3161, 0.5628, 0.5419], ["Y", 0.8688, 0.3202, 0.7391], ["O", 0.1367, 0.9915, 0.5694], ["O", 0.6385, 0.1252, 0.9822], ["O", 0.684, 0.2355, 0.4644], ["O", 0.8273, 0.554, 0.8789], ["O", 0.0269, 0.2535, 0.7023], ["O", 0.3032, 0.7559, 0.8836], ["Y", 0.3809, 0.4466, 0.6566], ["O", 0.3306, 0.6042, 0.6943], ["O", 0.1162, 0.2187, 0.616], ["O", 0.8905, 0.4714, 0.6954], ["O", 0.4549, 0.2412, 0.9528], ["O", 0.2554, 0.8516, 0.7567], ["Y", 0.4389, 0.9459, 0.6492], ["O", 0.3669, 0.375, 0.4553], ["O", 0.0993, 0.5845, 0.7395], ["O", 0.7388, 0.928, 0.5429], ["O", 0.312, 0.0911, 0.6305], ["Y", 0.0754, 0.8861, 0.7982], ["O", 0.3043, 0.1518, 0.5472], ["O", 0.792, 0.0164, 0.9405], ["Y", 0.8574, 0.944, 0.876], ["O", 0.4887, 0.3912, 0.5498], ["Y", 0.6277, 0.5072, 0.9007], ["O", 0.5344, 0.3223, 0.649], ["Y", 0.0935, 0.4385, 0.696], ["O", 0.8882, 0.3571, 0.4445], ["Y", 0.1005, 0.5246, 0.8067], ["Y", 0.5647, 0.4646, 0.7645], ["Y", 0.0716, 0.871, 0.629], ["Y", 0.945, 0.9398, 0.5392], ["O", 0.4453, 0.4448, 0.8903], ["Y", 0.3479, 0.3595, 0.841], ["Y", 0.8123, 0.3898, 0.8407], ["O", 0.9325, 0.7256, 0.5344], ["O", 0.5123, 0.79, 0.6915], ["Y", 0.5663, 0.8277, 0.5324], ["O", 0.9038, 0.9052, 0.999], ["O", 0.0292, 0.7536, 0.6799], ["O", 0.6996, 0.7318, 0.4863], ["O", 0.5768, 0.488, 0.4749], ["O", 0.8224, 0.4311, 0.5281], ["O", 0.8104, 0.1374, 0.7281], ["O", 0.7789, 0.2425, 0.6513], ["Y", 0.6159, 0.6799, 0.636], ["O", 0.6861, 0.3285, 0.8907], ["O", 0.0325, 0.8226, 0.9421], ["Y", 0.9016, 0.6581, 0.716], ["O", 0.6563, 0.5088, 0.8208], ["O", 0.8558, 0.9067, 0.4575], ["O", 0.8791, 0.2511, 0.8018], ["O", 0.2365, 0.2325, 0.8774], ["O", 0.723, 0.071, 0.8552], ["O", 0.1114, 0.397, 0.5528], ["O", 0.1324, 0.7361, 0.5812], ["Y", 0.7807, 0.613, 0.5436], ["Y", 0.0175, 0.0271, 0.9553], ["O", 0.9787, 0.3491, 0.8746], ["O", 0.6271, 0.1813, 0.5482], ["Y", 0.6504, 0.3554, 0.5163], ["O", 0.7499, 0.7194, 0.6819], ["O", 0.4247, 0.3345, 0.7796], ["O", 0.907, 0.5137, 0.794], ["O", 0.4766, 0.039, 0.7048], ["O", 0.5491, 0.9792, 0.4819], ["O", 0.1844, 0.3427, 0.7943], ["O", 0.7097, 0.811, 0.8584], ["Y", 0.256, 0.9694, 0.5161], ["Al", 0.4636, 0.5416, 0.5603], ["Y", 0.7175, 0.4228, 0.6596], ["O", 0.3772, 0.8633, 0.9713], ["Y", 0.6263, 0.1665, 0.6876], ["O", 0.2311, 0.034, 0.9492], ["O", 0.9913, 0.0761, 0.8962], ["O", 0.8959, 0.1339, 0.5171], ["Y", 0.6365, 0.1529, 0.9123], ["O", 0.7338, 0.5526, 0.6085], ["O", 0.0404, 0.5014, 0.4786], ["O", 0.1651, 0.9424, 0.8512]]}, "definitions": "The barrier for holes is the channel's valence edge less the insulator's, and that for electrons is the insulator's conduction edge less the channel's. By our own rule, the glass's valence edge passes over one filled level for every 20 anions, which in oxides usually puts it 0.2 to 0.7 eV under the highest, and with nitrogen can put it further. Its conduction edge passes over up to as many empty levels that are spread over fewer than ten atoms.", "run_times": ["r²SCAN and HSE06 on the channel's crystal in our DFT code (8 atoms): 44 s on 16 vCPUs (Intel Xeon).", "melt, quench and vibrations of the glass with PET-MAD, 6 runs (100 atoms): 1,407 to 1,757 s each on 4 vCPUs (AMD EPYC).", "r²SCAN relaxation of the glass in our DFT code, 6 runs (100 atoms): 154 to 314 s each on 16 vCPUs (AMD EPYC).", "levels of the glass in our DFT code, once with HSE06 and twice with dielectric-dependent PBE0, 6 runs (100 atoms): 286 to 358 s each on 16 vCPUs (AMD EPYC, Intel Xeon).", "melt and quench of the insulator on the channel with PET-MAD, 10 runs (229 atoms): 893 to 1,689 s each on 16 vCPUs (AMD EPYC).", "r²SCAN relaxation of the stack in our DFT code, 10 runs (229 atoms): 256 to 777 s each on 16 vCPUs (AMD EPYC, Intel Xeon)."]}